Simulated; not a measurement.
{"material": "amorphous Mg₀.₈Ba₀.₂O₁ on monolayer WS₂", "family": "amorphous insulators on monolayer channels", "design": {"channel": "WS2", "host": "Mg", "guest": "Ba", "share": 0.2, "nitrogen": 0}, "what": "one periodic stack of amorphous Mg₀.₈Ba₀.₂O₁ and monolayer WS₂, with two interfaces", "formula": "Ba13Mg52W12H8O69S24", "method": "A stack is periodic, with one perfect trigonal prismatic sheet of 12 formula units between the two faces of a film of the insulator. The film was melted and quenched alone by the learned potential PET-MAD, with every mass set to 25 u, and four hydrogens on each face, which extra anions balance (two H₂O in an oxide). Restraints kept it within 21 Å, the anions apart, and each hydrogen on an anion near its face. That potential, with D3's dispersion, laid the sheet on the film and set the stack's height. Then r²SCAN+rVV10 relaxed its atoms for up to about eight steps at Γ, and r²SCAN at one other k-point lined up the sheet and the film's middle by the potentials at their atoms. The insulator's edges are medians over 6 cells of the glass alone, which PET-MAD quenched and r²SCAN relaxed. They are from PBE0 with 1/ε∞ of exact exchange, in one snapshot of PET-MAD's zero-point and 300 K vibrations. The sheet is cut from the 2H crystal, as r²SCAN+rVV10 relaxes that. Its edges are the free sheet's in HSE06, each moved as spin–orbit coupling moves r²SCAN's. The code is our DFT code, but for the crystal, the spin–orbit shifts and the glass's ε∞, which are VASP's.", "check_against_measurements": {"summary": "This method failed its check, against 20 barriers for holes by photoemission on MoS₂ and WS₂ of one or more layers. A change of insulator was 1.31 eV off (root mean square), where 0.5 was allowed and predicting no change gives 1.28. The values were 1.0 eV off, and the worst, one each of TiO₂ and ZnO, 2.5 eV. Three changes of channel on silica were 0.95 eV off, against 0.57. Six conduction edges by internal photoemission were from 0.4 eV too low to 1.4 eV too high. These figures are from before hydrogen was tethered to the anions in the melt. The channel's gap, which the barrier for electrons subtracts, is unchecked, as are the density, the permittivity and the bonds.", "properties": {}}, "caveats": ["The barriers rest on the dipoles of the film's faces, which the potential and the assumed amount of hydrogen set, and the standard errors leave that out. The potential feels no long-range field, and nothing keeps a film unpolarised. So a stack's barriers are for the film's middle, between faces whose own can differ by 2 eV. An insulator that is grown on a sheet may meet it quite differently, and its screening of the sheet's gap isn't included.", "A stack has a gap if r²SCAN gives it over 0.3 eV at its one k-point. The others are averaged in, and the mean is unsound if they are the majority.", "By our own rule, a cell is partly crystallised if its cations' strongest Bragg peak is over half a perfect crystal's. Glassy ones have 0.15 to 0.4 of it, and some lie between.", "The hybrid's gaps of these glasses can miss those of real films by about 2 eV either way. Silica's is 9.9 eV against a measured 8.9 (Afanas'ev and Stesmans, 2000).", "The quick quench leaves defects in some films, such as molecules of water, or silicon with under four anions."], "this_stack": {"electron_barrier_ev": 3.062, "hole_barrier_ev": 0.239, "r2scan_gap_at_one_k_point_ev": 0.253}, "mean_of_all_stacks": {"electron_barrier_ev": 3.209, "hole_barrier_ev": 0.093, "percent_with_a_gap": 75.0}, "partly_crystallised": false, "strongest_bragg_peak_of_the_cations": 0.146, "closest_pair_across_without_hydrogen": {"atoms": "S–O", "angstrom": 2.85}, "hydrogens_on_no_anion": 0, "oxygens_with_two_or_more_hydrogens": 0, "quench_ps": 15.6, "structure_from_learned_potential": {"lattice_angstrom": [[10.97, 0.0, 0.0], [-5.485, 9.5, 0.0], [0.0, 0.0, 26.812]], "sites_fractional": [["W", 0.1963, 0.6814, 0.0543], ["S", 0.8623, 0.3487, 0.9957], ["S", 0.8637, 0.3481, 0.1122], ["W", 0.3636, 0.0144, 0.0554], ["S", 0.029, 0.6823, 0.9964], ["S", 0.0298, 0.6805, 0.1129], ["W", 0.1964, 0.1824, 0.055], ["S", 0.8629, 0.8469, 0.9978], ["S", 0.8618, 0.849, 0.1129], ["W", 0.3621, 0.5142, 0.0542], ["S", 0.0305, 0.181, 0.9956], ["S", 0.0288, 0.1824, 0.1124], ["W", 0.5289, 0.8485, 0.0538], ["S", 0.197, 0.5157, 0.9955], ["S", 0.1961, 0.5145, 0.112], ["W", 0.5284, 0.3475, 0.055], ["S", 0.1975, 0.0151, 0.9977], ["S", 0.1963, 0.0153, 0.1135], ["W", 0.696, 0.6808, 0.0546], ["S", 0.3628, 0.3478, 0.9963], ["S", 0.3625, 0.3497, 0.1132], ["W", 0.8638, 0.0158, 0.0541], ["S", 0.5289, 0.6804, 0.9964], ["S", 0.5305, 0.6832, 0.1114], ["W", 0.6956, 0.1822, 0.0541], ["S", 0.3625, 0.8486, 0.9963], ["S", 0.3633, 0.8469, 0.1129], ["W", 0.8624, 0.5148, 0.0545], ["S", 0.5282, 0.1812, 0.9966], ["S", 0.5302, 0.1814, 0.1133], ["W", 0.0298, 0.8478, 0.0556], ["S", 0.6948, 0.514, 0.9964], ["S", 0.6957, 0.5152, 0.1129], ["W", 0.03, 0.3484, 0.0536], ["S", 0.6961, 0.0156, 0.9958], ["S", 0.697, 0.0154, 0.111], ["O", 0.1615, 0.9205, 0.6009], ["O", 0.8634, 0.3286, 0.6952], ["O", 0.994, 0.8456, 0.7328], ["Ba", 0.9592, 0.4594, 0.8549], ["Mg", 0.8357, 0.0971, 0.5687], ["O", 0.3534, 0.7106, 0.2977], ["Mg", 0.4532, 0.7036, 0.4393], ["O", 0.2121, 0.604, 0.821], ["O", 0.6574, 0.7913, 0.473], ["Mg", 0.7761, 0.3865, 0.7461], ["Mg", 0.4207, 0.1956, 0.4981], ["Ba", 0.2904, 0.3846, 0.5747], ["O", 0.406, 0.9499, 0.8762], ["O", 0.3448, 0.9474, 0.3451], ["Mg", 0.5075, 0.7744, 0.2419], ["O", 0.7118, 0.7216, 0.6921], ["O", 0.6385, 0.2739, 0.3732], ["Mg", 0.6617, 0.7147, 0.8413], ["O", 0.4226, 0.2831, 0.6185], ["O", 0.7139, 0.8463, 0.8987], ["O", 0.7964, 0.3304, 0.2728], ["O", 0.1483, 0.8018, 0.2394], ["Ba", 0.5253, 0.1535, 0.2692], ["O", 0.1269, 0.0948, 0.3657], ["Mg", 0.9751, 0.3251, 0.2929], ["Mg", 0.2128, 0.9827, 0.3845], ["Ba", 0.678, 0.4769, 0.59], ["Mg", 0.539, 0.7704, 0.5406], ["Mg", 0.7932, 0.8085, 0.5263], ["O", 0.648, 0.9882, 0.5362], ["O", 0.6465, 0.6942, 0.5738], ["Mg", 0.2958, 0.6327, 0.6346], ["O", 0.4677, 0.8002, 0.6156], ["Mg", 0.7978, 0.4226, 0.3342], ["Mg", 0.0765, 0.9641, 0.5456], ["O", 0.2751, 0.8574, 0.7724], ["Mg", 0.4865, 0.2405, 0.6802], ["O", 0.6427, 0.0231, 0.3255], ["Mg", 0.337, 0.0983, 0.5913], ["Mg", 0.506, 0.0863, 0.403], ["O", 0.6943, 0.5933, 0.7924], ["O", 0.7819, 0.5901, 0.4284], ["O", 0.2463, 0.6011, 0.4116], ["Mg", 0.9175, 0.7074, 0.3724], ["O", 0.3665, 0.6468, 0.5061], ["O", 0.4091, 0.5443, 0.6585], ["O", 0.9574, 0.1934, 0.8513], ["Mg", 0.1666, 0.2069, 0.3033], ["Ba", 0.2929, 0.8583, 0.4855], ["O", 0.7194, 0.2934, 0.8118], ["Ba", 0.6734, 0.0312, 0.8422], ["O", 0.5171, 0.6394, 0.3765], ["Mg", 0.5849, 0.7114, 0.6389], ["Mg", 0.6907, 0.9884, 0.459], ["O", 0.8577, 0.8665, 0.8181], ["O", 0.064, 0.3401, 0.4995], ["Ba", 0.4783, 0.9051, 0.7189], ["Mg", 0.9244, 0.0212, 0.3566], ["Mg", 0.7279, 0.3907, 0.4424], ["Ba", 0.5166, 0.3337, 0.8228], ["O", 0.684, 0.8082, 0.2641], ["Mg", 0.9202, 0.293, 0.4441], ["O", 0.5473, 0.1085, 0.6497], ["O", 0.4761, 0.5462, 0.8659], ["O", 0.4536, 0.0688, 0.5435], ["Mg", 0.191, 0.9722, 0.7615], ["O", 0.867, 0.0966, 0.4148], ["Mg", 0.2109, 0.7817, 0.3044], ["Mg", 0.7524, 0.0078, 0.2703], ["O", 0.3987, 0.5955, 0.2088], ["Mg", 0.2536, 0.4501, 0.7059], ["O", 0.9313, 0.0091, 0.5403], ["Mg", 0.1463, 0.659, 0.7591], ["Mg", 0.7514, 0.2156, 0.6406], ["O", 0.6115, 0.3462, 0.5034], ["O", 0.3554, 0.2418, 0.288], ["O", 0.5873, 0.9745, 0.2215], ["Mg", 0.1712, 0.541, 0.481], ["O", 0.6441, 0.4208, 0.7052], ["O", 0.8122, 0.0369, 0.7533], ["Mg", 0.6861, 0.7023, 0.3179], ["O", 0.0228, 0.638, 0.3308], ["Mg", 0.2479, 0.527, 0.2543], ["Mg", 0.9109, 0.7183, 0.796], ["O", 0.9475, 0.4826, 0.45], ["O", 0.0616, 0.4548, 0.2299], ["Mg", 0.999, 0.4253, 0.5548], ["O", 0.1576, 0.0988, 0.8083], ["Mg", 0.6989, 0.7066, 0.4179], ["O", 0.1096, 0.2453, 0.7125], ["Mg", 0.7478, 0.8342, 0.7541], ["O", 0.2454, 0.1453, 0.532], ["Mg", 0.473, 0.8657, 0.3489], ["O", 0.0899, 0.626, 0.5299], ["Mg", 0.7633, 0.1706, 0.3695], ["Ba", 0.8924, 0.5817, 0.2364], ["Mg", 0.8587, 0.6516, 0.6999], ["O", 0.374, 0.4448, 0.7621], ["Mg", 0.0581, 0.5478, 0.3872], ["O", 0.9419, 0.575, 0.7546], ["Mg", 0.0141, 0.5034, 0.6676], ["O", 0.7296, 0.5526, 0.3171], ["O", 0.2074, 0.6063, 0.7006], ["Mg", 0.5247, 0.9862, 0.5926], ["Ba", 0.0039, 0.9867, 0.6592], ["O", 0.1205, 0.4683, 0.6129], ["O", 0.8307, 0.0868, 0.641], ["O", 0.199, 0.404, 0.3109], ["O", 0.9319, 0.3535, 0.3648], ["O", 0.0832, 0.8072, 0.4231], ["Ba", 0.0983, 0.1445, 0.4567], ["Mg", 0.3818, 0.5912, 0.8091], ["Mg", 0.3204, 0.5641, 0.3514], ["Mg", 0.6545, 0.1896, 0.5213], ["Mg", 0.9694, 0.0694, 0.7969], ["Mg", 0.5666, 0.5425, 0.7278], ["O", 0.3439, 0.1439, 0.7301], ["O", 0.929, 0.6094, 0.6384], ["O", 0.5576, 0.7694, 0.7886], ["O", 0.7083, 0.1855, 0.4521], ["Mg", 0.0431, 0.7198, 0.5829], ["O", 0.0428, 0.7399, 0.8521], ["Mg", 0.2486, 0.2392, 0.7552], ["O", 0.8292, 0.8223, 0.3659], ["Ba", 0.0193, 0.9351, 0.8903], ["O", 0.358, 0.1091, 0.434], ["Ba", 0.4678, 0.3648, 0.3612], ["O", 0.5026, 0.9035, 0.4226], ["Mg", 0.2448, 0.7959, 0.8423], ["O", 0.9475, 0.1295, 0.2934], ["O", 0.9429, 0.765, 0.5299], ["Mg", 0.957, 0.6581, 0.4735], ["Mg", 0.9112, 0.1848, 0.7055], ["O", 0.8075, 0.275, 0.5708], ["H", 0.4356, 0.5436, 0.1925], ["H", 0.0311, 0.4116, 0.1979], ["H", 0.1906, 0.8715, 0.2139], ["H", 0.6076, 0.9901, 0.1864], ["H", 0.4504, 0.5507, 0.8998], ["H", 0.0392, 0.2271, 0.8722], ["H", 0.657, 0.8167, 0.9281], ["H", 0.4052, 0.9505, 0.912]]}, "structure_after_r2scan": {"lattice_angstrom": [[10.97, 0.0, 0.0], [-5.485, 9.5, 0.0], [0.0, 0.0, 26.812]], "sites_fractional": [["W", 0.2308, 0.6382, 0.0571], ["S", 0.8972, 0.3054, 0.9982], ["S", 0.8981, 0.306, 0.1155], ["W", 0.3977, 0.9719, 0.0569], ["S", 0.0648, 0.6388, 0.9982], ["S", 0.0645, 0.6392, 0.1156], ["W", 0.2315, 0.139, 0.0571], ["S", 0.8968, 0.805, 0.9985], ["S", 0.8974, 0.8048, 0.1155], ["W", 0.3972, 0.4717, 0.0571], ["S", 0.0647, 0.1394, 0.9986], ["S", 0.0647, 0.1393, 0.1155], ["W", 0.5649, 0.8054, 0.057], ["S", 0.2312, 0.4724, 0.9981], ["S", 0.2299, 0.4709, 0.1155], ["W", 0.5634, 0.3053, 0.0566], ["S", 0.2315, 0.9722, 0.9985], ["S", 0.231, 0.9718, 0.1156], ["W", 0.7306, 0.6384, 0.0565], ["S", 0.397, 0.3054, 0.9981], ["S", 0.3975, 0.3053, 0.1158], ["W", 0.8977, 0.9723, 0.057], ["S", 0.5634, 0.638, 0.9984], ["S", 0.5655, 0.6385, 0.1151], ["W", 0.7311, 0.1391, 0.0573], ["S", 0.3978, 0.8046, 0.9985], ["S", 0.3975, 0.8053, 0.1155], ["W", 0.8983, 0.4726, 0.0568], ["S", 0.5647, 0.1386, 0.9983], ["S", 0.5634, 0.1397, 0.1153], ["W", 0.0643, 0.8051, 0.0569], ["S", 0.7309, 0.4716, 0.998], ["S", 0.7305, 0.4718, 0.115], ["W", 0.0643, 0.3059, 0.0567], ["S", 0.7316, 0.9737, 0.9988], ["S", 0.7321, 0.9719, 0.1156], ["O", 0.1485, 0.9337, 0.6008], ["O", 0.8628, 0.3342, 0.6949], ["O", 0.9801, 0.8538, 0.7401], ["Ba", 0.9514, 0.4611, 0.8532], ["Mg", 0.8263, 0.1042, 0.5663], ["O", 0.3392, 0.725, 0.2951], ["Mg", 0.443, 0.7179, 0.4367], ["O", 0.2041, 0.6056, 0.8218], ["O", 0.6434, 0.8017, 0.47], ["Mg", 0.7745, 0.3877, 0.7457], ["Mg", 0.4118, 0.2137, 0.4994], ["Ba", 0.3006, 0.4127, 0.572], ["O", 0.3982, 0.9506, 0.8789], ["O", 0.3261, 0.9603, 0.3402], ["Mg", 0.4968, 0.7956, 0.243], ["O", 0.7075, 0.7311, 0.6894], ["O", 0.631, 0.2859, 0.3712], ["Mg", 0.6502, 0.7236, 0.8449], ["O", 0.4216, 0.2991, 0.6198], ["O", 0.6568, 0.8357, 0.9044], ["O", 0.7917, 0.3476, 0.2695], ["O", 0.1348, 0.8225, 0.236], ["Ba", 0.5176, 0.1655, 0.2685], ["O", 0.1226, 0.111, 0.3631], ["Mg", 0.9693, 0.3415, 0.291], ["Mg", 0.2117, 0.003, 0.3849], ["Ba", 0.6772, 0.4922, 0.5904], ["Mg", 0.5263, 0.7838, 0.539], ["Mg", 0.7773, 0.8126, 0.5229], ["O", 0.6349, 0.0003, 0.5355], ["O", 0.6283, 0.7001, 0.5712], ["Mg", 0.2908, 0.6437, 0.6369], ["O", 0.457, 0.8109, 0.6148], ["Mg", 0.7861, 0.4368, 0.3322], ["Mg", 0.0613, 0.9752, 0.5448], ["O", 0.2654, 0.8604, 0.774], ["Mg", 0.4841, 0.249, 0.6807], ["O", 0.6308, 0.029, 0.3205], ["Mg", 0.3215, 0.1142, 0.5917], ["Mg", 0.5143, 0.1159, 0.411], ["O", 0.6923, 0.6233, 0.7885], ["O", 0.7776, 0.6093, 0.4278], ["O", 0.237, 0.6133, 0.4078], ["Mg", 0.9241, 0.7365, 0.3772], ["O", 0.3546, 0.6625, 0.5033], ["O", 0.4092, 0.5599, 0.6614], ["O", 0.9594, 0.2034, 0.8491], ["Mg", 0.155, 0.2186, 0.2997], ["Ba", 0.287, 0.8743, 0.4876], ["O", 0.7139, 0.2929, 0.8106], ["Ba", 0.6729, 0.0374, 0.8403], ["O", 0.5071, 0.6468, 0.3738], ["Mg", 0.58, 0.7284, 0.6373], ["Mg", 0.6836, 0.0017, 0.4581], ["O", 0.8507, 0.8786, 0.8294], ["O", 0.056, 0.3552, 0.4972], ["Ba", 0.4752, 0.9186, 0.7209], ["Mg", 0.9184, 0.0332, 0.3554], ["Mg", 0.722, 0.4098, 0.4424], ["Ba", 0.518, 0.3494, 0.8146], ["O", 0.6736, 0.8148, 0.2594], ["Mg", 0.9084, 0.3054, 0.442], ["O", 0.5472, 0.1189, 0.652], ["O", 0.4661, 0.5442, 0.8644], ["O", 0.4436, 0.086, 0.545], ["Mg", 0.1872, 0.9789, 0.7618], ["O", 0.855, 0.1085, 0.4116], ["Mg", 0.1936, 0.7947, 0.3015], ["Mg", 0.7469, 0.0163, 0.2674], ["O", 0.3963, 0.6202, 0.2042], ["Mg", 0.2418, 0.4516, 0.7048], ["O", 0.9146, 0.0164, 0.5317], ["Mg", 0.1365, 0.6619, 0.7598], ["Mg", 0.749, 0.2234, 0.6401], ["O", 0.605, 0.3626, 0.5036], ["O", 0.3387, 0.2489, 0.2798], ["O", 0.585, 0.9926, 0.2181], ["Mg", 0.159, 0.5553, 0.4783], ["O", 0.6401, 0.4297, 0.7086], ["O", 0.8055, 0.0314, 0.7518], ["Mg", 0.6731, 0.7092, 0.3148], ["O", 0.0058, 0.6527, 0.3309], ["Mg", 0.2405, 0.5431, 0.2501], ["Mg", 0.9059, 0.7285, 0.8018], ["O", 0.942, 0.4992, 0.4474], ["O", 0.0547, 0.4774, 0.2272], ["Mg", 0.9959, 0.4358, 0.5545], ["O", 0.1541, 0.1063, 0.8091], ["Mg", 0.6875, 0.7186, 0.4148], ["O", 0.1017, 0.2464, 0.7123], ["Mg", 0.7372, 0.8254, 0.7572], ["O", 0.2334, 0.1617, 0.5324], ["Mg", 0.456, 0.8879, 0.3481], ["O", 0.0791, 0.6373, 0.53], ["Mg", 0.7553, 0.179, 0.364], ["Ba", 0.8745, 0.5995, 0.2374], ["Mg", 0.8419, 0.6477, 0.7062], ["O", 0.3655, 0.4498, 0.7605], ["Mg", 0.0474, 0.5563, 0.3841], ["O", 0.931, 0.5781, 0.7611], ["Mg", 0.0097, 0.5088, 0.6659], ["O", 0.6969, 0.5461, 0.3093], ["O", 0.1961, 0.6079, 0.7016], ["Mg", 0.5134, 0.9988, 0.5933], ["Ba", 0.9688, 0.9656, 0.6603], ["O", 0.1206, 0.4789, 0.6118], ["O", 0.8236, 0.0911, 0.6388], ["O", 0.1929, 0.4186, 0.3065], ["O", 0.9212, 0.365, 0.3616], ["O", 0.0794, 0.8339, 0.4271], ["Ba", 0.0933, 0.1647, 0.4556], ["Mg", 0.3751, 0.5966, 0.8076], ["Mg", 0.3136, 0.5796, 0.3478], ["Mg", 0.647, 0.2045, 0.5225], ["Mg", 0.9613, 0.0664, 0.7959], ["Mg", 0.5478, 0.5488, 0.7202], ["O", 0.3473, 0.154, 0.7331], ["O", 0.9256, 0.6217, 0.6425], ["O", 0.5482, 0.7807, 0.791], ["O", 0.6985, 0.2006, 0.4529], ["Mg", 0.0338, 0.7307, 0.5848], ["O", 0.0408, 0.7486, 0.8571], ["Mg", 0.2418, 0.2435, 0.7543], ["O", 0.8198, 0.8316, 0.3617], ["Ba", 0.0507, 0.964, 0.889], ["O", 0.3555, 0.131, 0.4341], ["Ba", 0.4522, 0.3707, 0.3569], ["O", 0.4928, 0.9211, 0.4211], ["Mg", 0.2406, 0.7973, 0.8436], ["O", 0.9386, 0.1427, 0.2911], ["O", 0.9247, 0.7686, 0.5335], ["Mg", 0.9504, 0.6719, 0.4757], ["Mg", 0.9043, 0.1845, 0.7049], ["O", 0.8032, 0.2876, 0.5709], ["H", 0.4554, 0.5785, 0.2036], ["H", 0.9957, 0.415, 0.2015], ["H", 0.1582, 0.917, 0.2277], ["H", 0.604, 0.0019, 0.183], ["H", 0.4332, 0.5442, 0.8975], ["H", 0.0587, 0.2528, 0.8567], ["H", 0.5694, 0.7939, 0.9223], ["H", 0.4065, 0.9463, 0.9145]]}, "definitions": "The barrier for holes is the channel's valence edge less the insulator's, and that for electrons is the insulator's conduction edge less the channel's. By our own rule, the glass's valence edge passes over one filled level for every 20 anions, which in oxides usually puts it 0.2 to 0.7 eV under the highest, and with nitrogen can put it further. Its conduction edge passes over up to as many empty levels that are spread over fewer than ten atoms.", "run_times": ["r²SCAN and HSE06 on the channel in our DFT code, 2 runs (3 to 12 atoms): 22 to 28 s each on 16 vCPUs (AMD EPYC, Intel Xeon).", "melt, quench and vibrations of the glass with PET-MAD, 6 runs (120 atoms): 1,067 to 2,972 s each on 4 vCPUs (AMD EPYC, Intel Xeon).", "r²SCAN relaxation of the glass in our DFT code, 6 runs (120 atoms): 136 to 436 s each on 16 vCPUs (AMD EPYC, Intel Xeon).", "levels of the glass in our DFT code, once with HSE06 and twice with dielectric-dependent PBE0, 6 runs (120 atoms): 425 to 1,077 s each on 16 vCPUs (AMD EPYC, Intel Xeon).", "melt and quench of the film with PET-MAD, 16 runs (142 atoms): 2,231 to 6,253 s each on 4 vCPUs (AMD EPYC).", "relaxation of the sheet on the film with PET-MAD and D3, 16 runs (178 atoms): 315 to 728 s each on 4 vCPUs (AMD EPYC).", "r²SCAN+rVV10 relaxation of the stack in our DFT code, 16 runs (178 atoms): 97 to 326 s each on 16 vCPUs (AMD EPYC, Intel Xeon)."]}